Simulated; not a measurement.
{"formula": "La3Ni2", "space_group": "C2/m", "property": "Bader charges", "method": {"name": "r²SCAN, with Bader's analysis of the density", "program": "our DFT code", "known_error": "In our tests on over 100 crystals, our DFT code's and VASP's mean charges of an element differed by 0.01 e in the median, and by about 0.3 e at most, in perchlorates, where our DFT code's match a calculation with all the electrons."}, "notes": ["Sites are numbered by element in the order of the structure's list, and are given only where an element's atoms differ by 0.05 e or more.", "A Bader charge is not an oxidation state: in a salt it's usually smaller, and in an alloy it also counts how the atoms share the space.", "Our own script averages the atoms' charges, and gives any maximum of the density on a bond between two like atoms of a non-metal or metalloid to those atoms.", "Electrons between the atoms, as in an electride, count as an atom's unless the density has a maximum there."], "caution": "The crystal's structure or ground state is in some doubt; see the notes after the results.", "values": {"mean_charges_e": {"La": 0.86, "Ni": -1.3}, "charges_of_unlike_sites_e": {"La1": 0.66, "La2": 0.84, "La3": 1.1, "Ni1": -1.18, "Ni2": -1.41}, "mean_basin_volumes_Å3": {"La": 28.3, "Ni": 22.7}}, "structure": {"cell": {"a": 14.037, "b": 3.81, "c": 10.349, "beta": 109.83}, "sites": [["La", "4i", 0.1072, 0, 0.182], ["La", "4i", 0.3596, 0, 0.1328], ["La", "4i", 0.3713, 0, 0.4891], ["Ni", "4i", 0.0317, 0, 0.6414], ["Ni", "4i", 0.2388, 0, 0.7347]], "relaxed_in": "r²SCAN", "starting_structure": "a calculated one from the Open Quantum Materials Database"}, "ground_state": {"method": "r²SCAN", "program": "our DFT code", "energy_above_hull_meV_per_atom": 5, "magnetic_order": "ferromagnetic", "kind_of_order_is_decided_in_this_method": false}, "notes_on_the_results": {"notes": ["The remaining notes are on the crystal's structure and ground state.", "The magnetic order is undecided, since a rougher run with opposed spins, which are slight within the atomic spheres, ended near or below parallel spins and wasn't followed up. DFT often gives a metal weak moments that the real one lacks, so this one's may not be real."]}, "run_times": {"this_property": ["Our DFT code, r²SCAN single point with Bader charges (10 atoms, 400 k-points, spin-polarised): 95 s on 16 vCPUs (AMD EPYC)."]}}